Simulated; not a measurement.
{"series": "On MnCl₂(10-14), one Mn atom takes one NMe₂ after another", "what_changes": "their number", "about": "These values are gathered from the members' own records, and the series may have further members that aren't given here. A pair of members is compared in the methods that have both. The methods disagree on it if two put it in opposite orders, each by more than any stated margin, and it's otherwise too close to tell if one is within that margin. Signs are counted likewise. A percentage is null where the mean size is within the margin. Agreement between methods doesn't show that they're right.", "quantities": [{"quantity": "the energy to take up the last ligand from its acid, in eV", "methods_and_checks": ["A model of a step in thermal atomic layer etching. Materials and reagents are varied systematically, so this pair needn't be a known or workable etch. Each value is the energy of its equation's right side less the left, so a large positive one is a very unfavourable step. What isn't in square brackets is a gas. Each gas is the one written molecule, though some would condense or form dimers, as those of Al and Ga do strongly. Plane-wave PAW DFT, with no zero-point terms. Learned potentials proposed the structures, r²SCAN+rVV10 converged them, and any other method is a single point on those. RPBE has no dispersion term, so can put a state that dispersion binds, as it does a large adsorbed molecule, far too high. This sort missed our check against the temperatures at which chlorosilanes and TiCl₄ begin to etch fluoride powders, which tests only an order. Over 17 cases, the energy of an atom's whole removal from one flat face in r²SCAN+rVV10 put 28 of 38 like pairs (74%) in the measured order, where the mark was 75% and chance gives 50%. Those cases rest on seven slabs, and no other ligand or sort of surface was tested. With two or more ligands on the atom, one search alone can miss a far lower form. "], "members": [{"member": "1", "note": "[surface] + HNMe₂ → [Mn with 1 NMe₂] + HCl. NMe₂ is dimethylamide.", "r²SCAN+rVV10": 1.0, "HSE06-D3(BJ)": 1.06, "rev-vdW-DF2": 0.88, "RPBE": 1.25, "ωB97M-V": 1.01}, {"member": "2", "note": "[Mn with 1 NMe₂] + HNMe₂ → [Mn with 2 NMe₂] + HCl. NMe₂ is dimethylamide.", "r²SCAN+rVV10": 1.19, "HSE06-D3(BJ)": 1.24, "rev-vdW-DF2": 1.07, "RPBE": 1.49, "ωB97M-V": 1.19}], "agreement": {"margin": 0.03, "all methods but RPBE": {"on_each_member's_sign": {"agree": 2, "disagree": 0}, "on_each_pair's_order": {"agree": 1, "disagree": 0}}, "all methods": {"on_each_member's_sign": {"agree": 2, "disagree": 0}, "on_each_pair's_order": {"agree": 1, "disagree": 0}}, "HSE06-D3(BJ) against r²SCAN+rVV10": {"on_each_member's_sign": {"agree": 2, "disagree": 0}, "on_each_pair's_order": {"agree": 1, "disagree": 0}, "mean_difference": 0.055, "mean_absolute_difference_as_percent_of_the_mean_size": 5.0, "mean_absolute_difference_in_changes_between_members_as_percent_of_their_mean_size": 5.3}, "rev-vdW-DF2 against r²SCAN+rVV10": {"on_each_member's_sign": {"agree": 2, "disagree": 0}, "on_each_pair's_order": {"agree": 1, "disagree": 0}, "mean_difference": -0.12, "mean_absolute_difference_as_percent_of_the_mean_size": 11.0, "mean_absolute_difference_in_changes_between_members_as_percent_of_their_mean_size": 0.0}, "ωB97M-V against r²SCAN+rVV10": {"on_each_member's_sign": {"agree": 2, "disagree": 0}, "on_each_pair's_order": {"agree": 1, "disagree": 0}, "mean_difference": 0.005, "mean_absolute_difference_as_percent_of_the_mean_size": 0.5, "mean_absolute_difference_in_changes_between_members_as_percent_of_their_mean_size": 5.3}, "RPBE against r²SCAN+rVV10": {"on_each_member's_sign": {"agree": 2, "disagree": 0}, "on_each_pair's_order": {"agree": 1, "disagree": 0}, "mean_difference": 0.275, "mean_absolute_difference_as_percent_of_the_mean_size": 25.1, "mean_absolute_difference_in_changes_between_members_as_percent_of_their_mean_size": 26.3}}}, {"quantity": "the energy for the atom to leave with its ligands, in eV", "methods_and_checks": ["A model of a step in thermal atomic layer etching. Materials and reagents are varied systematically, so this pair needn't be a known or workable etch. Each value is the energy of its equation's right side less the left, so a large positive one is a very unfavourable step. What isn't in square brackets is a gas. Each gas is the one written molecule, though some would condense or form dimers, as those of Al and Ga do strongly. Plane-wave PAW DFT, with no zero-point terms. Learned potentials proposed the structures, r²SCAN+rVV10 converged them, and any other method is a single point on those. RPBE has no dispersion term, so can put a state that dispersion binds, as it does a large adsorbed molecule, far too high. This sort missed our check against the temperatures at which chlorosilanes and TiCl₄ begin to etch fluoride powders, which tests only an order. Over 17 cases, the energy of an atom's whole removal from one flat face in r²SCAN+rVV10 put 28 of 38 like pairs (74%) in the measured order, where the mark was 75% and chance gives 50%. Those cases rest on seven slabs, and no other ligand or sort of surface was tested. With two or more ligands on the atom, one search alone can miss a far lower form. "], "members": [{"member": "1", "note": "[Mn with 1 NMe₂] → [vacancy] + MnCl(NMe₂).", "r²SCAN+rVV10": 3.12, "HSE06-D3(BJ)": 3.32, "rev-vdW-DF2": 2.56, "RPBE": 1.06, "ωB97M-V": 3.49}, {"member": "2", "note": "[Mn with 2 NMe₂] → [vacancy] + Mn(NMe₂)₂.", "r²SCAN+rVV10": 3.35, "HSE06-D3(BJ)": 3.57, "rev-vdW-DF2": 2.74, "RPBE": 0.94, "ωB97M-V": 3.82}], "agreement": {"margin": 0.03, "all methods but RPBE": {"on_each_member's_sign": {"agree": 2, "disagree": 0}, "on_each_pair's_order": {"agree": 1, "disagree": 0}}, "all methods": {"on_each_member's_sign": {"agree": 2, "disagree": 0}, "on_each_pair's_order": {"agree": 0, "disagree": 1}}, "HSE06-D3(BJ) against r²SCAN+rVV10": {"on_each_member's_sign": {"agree": 2, "disagree": 0}, "on_each_pair's_order": {"agree": 1, "disagree": 0}, "mean_difference": 0.21, "mean_absolute_difference_as_percent_of_the_mean_size": 6.5, "mean_absolute_difference_in_changes_between_members_as_percent_of_their_mean_size": 8.7}, "rev-vdW-DF2 against r²SCAN+rVV10": {"on_each_member's_sign": {"agree": 2, "disagree": 0}, "on_each_pair's_order": {"agree": 1, "disagree": 0}, "mean_difference": -0.585, "mean_absolute_difference_as_percent_of_the_mean_size": 18.1, "mean_absolute_difference_in_changes_between_members_as_percent_of_their_mean_size": 21.7}, "ωB97M-V against r²SCAN+rVV10": {"on_each_member's_sign": {"agree": 2, "disagree": 0}, "on_each_pair's_order": {"agree": 1, "disagree": 0}, "mean_difference": 0.42, "mean_absolute_difference_as_percent_of_the_mean_size": 13.0, "mean_absolute_difference_in_changes_between_members_as_percent_of_their_mean_size": 43.5}, "RPBE against r²SCAN+rVV10": {"on_each_member's_sign": {"agree": 2, "disagree": 0}, "on_each_pair's_order": {"agree": 0, "disagree": 1}, "mean_difference": -2.24, "mean_absolute_difference_as_percent_of_the_mean_size": 69.1, "mean_absolute_difference_in_changes_between_members_as_percent_of_their_mean_size": 152.2}}}, {"quantity": "the energy of the whole removal from this site, in eV", "methods_and_checks": ["A model of a step in thermal atomic layer etching. Materials and reagents are varied systematically, so this pair needn't be a known or workable etch. Each value is the energy of its equation's right side less the left, so a large positive one is a very unfavourable step. What isn't in square brackets is a gas. Each gas is the one written molecule, though some would condense or form dimers, as those of Al and Ga do strongly. Plane-wave PAW DFT, with no zero-point terms. Learned potentials proposed the structures, r²SCAN+rVV10 converged them, and any other method is a single point on those. RPBE has no dispersion term, so can put a state that dispersion binds, as it does a large adsorbed molecule, far too high. This sort missed our check against the temperatures at which chlorosilanes and TiCl₄ begin to etch fluoride powders, which tests only an order. Over 17 cases, the energy of an atom's whole removal from one flat face in r²SCAN+rVV10 put 28 of 38 like pairs (74%) in the measured order, where the mark was 75% and chance gives 50%. Those cases rest on seven slabs, and no other ligand or sort of surface was tested. With two or more ligands on the atom, one search alone can miss a far lower form. "], "members": [{"member": "1", "note": "[surface] + HNMe₂ → [vacancy] + MnCl(NMe₂) + HCl.", "r²SCAN+rVV10": 4.12, "HSE06-D3(BJ)": 4.38, "rev-vdW-DF2": 3.44, "RPBE": 2.31, "ωB97M-V": 4.5}, {"member": "2", "note": "[surface] + 2 HNMe₂ → [vacancy] + Mn(NMe₂)₂ + 2 HCl.", "r²SCAN+rVV10": 5.54, "HSE06-D3(BJ)": 5.86, "rev-vdW-DF2": 4.69, "RPBE": 3.67, "ωB97M-V": 6.02}], "agreement": {"margin": 0.03, "all methods but RPBE": {"on_each_member's_sign": {"agree": 2, "disagree": 0}, "on_each_pair's_order": {"agree": 1, "disagree": 0}}, "all methods": {"on_each_member's_sign": {"agree": 2, "disagree": 0}, "on_each_pair's_order": {"agree": 1, "disagree": 0}}, "HSE06-D3(BJ) against r²SCAN+rVV10": {"on_each_member's_sign": {"agree": 2, "disagree": 0}, "on_each_pair's_order": {"agree": 1, "disagree": 0}, "mean_difference": 0.29, "mean_absolute_difference_as_percent_of_the_mean_size": 6.0, "mean_absolute_difference_in_changes_between_members_as_percent_of_their_mean_size": 4.2}, "rev-vdW-DF2 against r²SCAN+rVV10": {"on_each_member's_sign": {"agree": 2, "disagree": 0}, "on_each_pair's_order": {"agree": 1, "disagree": 0}, "mean_difference": -0.765, "mean_absolute_difference_as_percent_of_the_mean_size": 15.8, "mean_absolute_difference_in_changes_between_members_as_percent_of_their_mean_size": 12.0}, "ωB97M-V against r²SCAN+rVV10": {"on_each_member's_sign": {"agree": 2, "disagree": 0}, "on_each_pair's_order": {"agree": 1, "disagree": 0}, "mean_difference": 0.43, "mean_absolute_difference_as_percent_of_the_mean_size": 8.9, "mean_absolute_difference_in_changes_between_members_as_percent_of_their_mean_size": 7.0}, "RPBE against r²SCAN+rVV10": {"on_each_member's_sign": {"agree": 2, "disagree": 0}, "on_each_pair's_order": {"agree": 1, "disagree": 0}, "mean_difference": -1.84, "mean_absolute_difference_as_percent_of_the_mean_size": 38.1, "mean_absolute_difference_in_changes_between_members_as_percent_of_their_mean_size": 4.2}}}, {"quantity": "the energy of the whole removal from the bulk crystal, in eV", "methods_and_checks": ["A model of a step in thermal atomic layer etching. Materials and reagents are varied systematically, so this pair needn't be a known or workable etch. Each value is the energy of its equation's right side less the left, so a large positive one is a very unfavourable step. What isn't in square brackets is a gas. Each gas is the one written molecule, though some would condense or form dimers, as those of Al and Ga do strongly. Plane-wave PAW DFT, with no zero-point terms. Learned potentials proposed the structures, r²SCAN+rVV10 converged them, and any other method is a single point on those. RPBE has no dispersion term, so can put a state that dispersion binds, as it does a large adsorbed molecule, far too high. This sort missed our check against the temperatures at which chlorosilanes and TiCl₄ begin to etch fluoride powders, which tests only an order. Over 17 cases, the energy of an atom's whole removal from one flat face in r²SCAN+rVV10 put 28 of 38 like pairs (74%) in the measured order, where the mark was 75% and chance gives 50%. Those cases rest on seven slabs, and no other ligand or sort of surface was tested. With two or more ligands on the atom, one search alone can miss a far lower form. "], "members": [{"member": "1", "note": "[Mn's share of the crystal] + HNMe₂ → MnCl(NMe₂) + HCl.", "r²SCAN+rVV10": 3.6, "HSE06-D3(BJ)": 3.78, "rev-vdW-DF2": 3.03, "RPBE": 2.1, "ωB97M-V": 3.88}, {"member": "2", "note": "[Mn's share of the crystal] + 2 HNMe₂ → Mn(NMe₂)₂ + 2 HCl.", "r²SCAN+rVV10": 5.02, "HSE06-D3(BJ)": 5.26, "rev-vdW-DF2": 4.28, "RPBE": 3.47, "ωB97M-V": 5.4}], "agreement": {"margin": 0.03, "all methods but RPBE": {"on_each_member's_sign": {"agree": 2, "disagree": 0}, "on_each_pair's_order": {"agree": 1, "disagree": 0}}, "all methods": {"on_each_member's_sign": {"agree": 2, "disagree": 0}, "on_each_pair's_order": {"agree": 1, "disagree": 0}}, "HSE06-D3(BJ) against r²SCAN+rVV10": {"on_each_member's_sign": {"agree": 2, "disagree": 0}, "on_each_pair's_order": {"agree": 1, "disagree": 0}, "mean_difference": 0.21, "mean_absolute_difference_as_percent_of_the_mean_size": 4.9, "mean_absolute_difference_in_changes_between_members_as_percent_of_their_mean_size": 4.2}, "rev-vdW-DF2 against r²SCAN+rVV10": {"on_each_member's_sign": {"agree": 2, "disagree": 0}, "on_each_pair's_order": {"agree": 1, "disagree": 0}, "mean_difference": -0.655, "mean_absolute_difference_as_percent_of_the_mean_size": 15.2, "mean_absolute_difference_in_changes_between_members_as_percent_of_their_mean_size": 12.0}, "ωB97M-V against r²SCAN+rVV10": {"on_each_member's_sign": {"agree": 2, "disagree": 0}, "on_each_pair's_order": {"agree": 1, "disagree": 0}, "mean_difference": 0.33, "mean_absolute_difference_as_percent_of_the_mean_size": 7.7, "mean_absolute_difference_in_changes_between_members_as_percent_of_their_mean_size": 7.0}, "RPBE against r²SCAN+rVV10": {"on_each_member's_sign": {"agree": 2, "disagree": 0}, "on_each_pair's_order": {"agree": 1, "disagree": 0}, "mean_difference": -1.52, "mean_absolute_difference_as_percent_of_the_mean_size": 35.4, "mean_absolute_difference_in_changes_between_members_as_percent_of_their_mean_size": 3.5}}}]}